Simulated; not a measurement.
{"formula": "C10H18CuN4O14P4", "space_group": "P-1", "property": "band gap", "method": {"name": "HSE06, without phonons or spin–orbit coupling", "program": "dft", "known_error": "In our tests on nine magnetic oxides of copper, HSE06's gap was always wider than the measured one, by 1.4 eV on average."}, "notes": ["The least direct gap is taken within one spin.", "Excitations within a partly filled d shell can absorb light far below this gap.", "Coordinates of k are in the reciprocal axes of the conventional cell.", "The remaining notes are on the crystal's structure and ground state.", "r²SCAN binds monovalent Cu in oxides too weakly against divalent Cu and the metal, by about 0.1 eV for each Cu atom in our test against measurement. So it makes Cu₂O unstable against CuO and Cu, though the real one is stable.", "r²SCAN+rVV10 can choose the wrong magnetic order, or give one to a crystal that really has none."], "caution": "The crystal's structure or ground state is in some doubt; see the notes after the results.", "structure": {"cell": {"a": 5.929, "b": 8.4, "c": 9.969, "alpha": 81.32, "beta": 79.11, "gamma": 82.5}, "sites": [["N", "2i", 0.0936, 0.628, 0.275], ["N", "2i", 0.227, 0.3791, 0.3236], ["H", "2i", 0.0059, 0.7308, 0.2295], ["H", "2i", 0.0499, 0.4489, 0.1517], ["H", "2i", 0.1923, 0.1751, 0.2398], ["H", "2i", 0.1981, 0.7252, 0.4376], ["H", "2i", 0.2406, 0.1398, 0.4132], ["H", "2i", 0.3644, 0.4018, 0.5029], ["H", "2i", 0.3957, 0.4438, 0.9213], ["H", "2i", 0.3931, 0.8441, 0.5473], ["H", "2i", 0.4662, 0.8398, 0.0952], ["Cu", "1a", 0, 0, 0], ["C", "2i", 0.1147, 0.4815, 0.2365], ["C", "2i", 0.1949, 0.6201, 0.3889], ["C", "2i", 0.2798, 0.4632, 0.4201], ["C", "2i", 0.2905, 0.2077, 0.3117], ["C", "2i", 0.4483, 0.8333, 0.7361], ["P", "2i", 0.3395, 0.7133, 0.9], ["P", "2i", 0.3998, 0.0526, 0.7498], ["O", "2i", 0.0954, 0.7838, 0.9524], ["O", "2i", 0.1542, 0.0954, 0.8254], ["O", "2i", 0.3143, 0.8034, 0.6405], ["O", "2i", 0.3274, 0.5411, 0.862], ["O", "2i", 0.4194, 0.9262, 0.1586], ["O", "2i", 0.4436, 0.1413, 0.6076], ["O", "2i", 0.4888, 0.2924, 0.0036]], "relaxed_in": "r²SCAN+rVV10", "starting_structure": "a measured one from the Crystallography Open Database"}, "values": {"band_gap_eV": 3.91, "gap_type": "between opposite spins", "valence_top_at": "zone-boundary point k = (0, 0, 0.5)", "conduction_bottom_at": "zone-boundary point k = (0, 0.5, 0.5)", "least_direct_gap_eV": 3.93, "least_direct_gap_at": "zone-boundary point k = (0, 0, 0.5)", "sizes_of_the_largest_moments_within_atomic_spheres_μB": {"Cu": 0.77}}, "ground_state": {"method": "r²SCAN+rVV10", "program": "dft", "energy_above_hull_meV_per_atom": 211, "band_gap_eV": 2.04, "magnetic_order": "ferromagnetic", "kind_of_order_is_decided_in_this_method": false}, "notes_on_the_results": {"notes": ["The valence top is in the majority spin, and the conduction bottom in the other.", "The remaining notes are on the crystal's structure and ground state.", "The magnetic order is undecided, since the lowest states are too close to rank with confidence."]}, "run_times": {"this_property": ["HSE06 single point with band energies (51 atoms, 18 k-points, bands at 6 k-points, spin-polarised): 63 s on 16 vCPUs (AMD EPYC)."]}}